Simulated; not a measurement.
{"formula": "Zr2Ni", "space_group": "I4/mcm", "property": "relaxed structure and ground state", "method": {"name": "rev-vdW-DF2", "program": "VASP 6.6.1", "in_general": "The crystal is relaxed with density functional theory in VASP, a plane-wave PAW code, using rev-vdW-DF2, a nonlocal van der Waals functional, with spin. DFT starts from a learned potential's guess (PET-MAD or PET-OMat) where that lies near the starting structure, and from the starting structure too where the guess goes far. A few collinear magnetic orders are tried wherever a moment survives, and the relaxation keeps the starting symmetry unless such an order lowers it. All this is at 0 K, for perfectly ordered crystals, without zero-point energy, spin–orbit coupling or a Hubbard U. VASP gives the energies, forces and stresses, and our own optimiser moves the atoms and the cell, with the stress corrected for the finite cutoff."}, "structure": {"cell": {"a": 6.461, "c": 5.183}, "sites": [["Zr", "8h", 0.1624, 0.6624, 0], ["Ni", "4a", 0, 0, 0.25]], "relaxed_in": "rev-vdW-DF2", "starting_structure": "a measured one from the Crystallography Open Database", "before_relaxation": {"space_group": "I4/mcm", "cell": {"a": 6.487, "c": 5.266}, "sites": [["Zr", "8h", 0.1641, 0.6641, 0], ["Ni", "4a", 0, 0, 0.25]]}}, "values": {"volume_Å3_per_atom": 18.03, "density_g_per_cm3": 7.4, "formation_energy_eV_per_atom": -0.36, "band_gap_eV": 0.0, "magnetic_order": "none"}, "measured": ["Measured at an unlisted temperature: a = 6.487 Å and c = 5.266 Å (Zeitschrift für Physikalische Chemie (Frankfurt Am Main) 163, 219, 1989; COD 1539772). The relaxed volume is 2.4% smaller. In the measured cell, the relaxed fractional coordinates put every atom within 0.02 Å of its measured place."], "notes_on_the_results": {"notes": ["Relaxed Zr₂Ni: space group I4/mcm, 6 atoms in the primitive cell, 18.03 Å³ per atom, 7.40 g/cm³", "Neighbours: Zr has 4 Ni at 2.75 Å and 11 Zr at 2.97 to 3.42 Å. Ni has 2 Ni at 2.59 Å and 8 Zr at 2.75 Å.", "Formation energy: −0.360 eV per atom, from hcp Zr (space group P6_3/mmc) and ferromagnetic fcc Ni (space group Fm-3m).", "Magnetism: no moments. No lower state came from starting with parallel or opposed spins.", "Band gap (rev-vdW-DF2): none, so it is a metal. The density of states at the Fermi level, averaged over about 0.1 eV, is 1.06 per eV per atom."]}, "run_times": {"this_calculation": ["VASP, rev-vdW-DF2 single point, 16 runs: from 49 s (6 atoms, 45 k-points, spin-polarised, light settings) to 3.8 min (12 atoms, 108 k-points, spin-polarised, light settings) on 16 vCPUs, summing to 31 min.", "The learned potential PET-OMat, finite-difference Hessian to precondition DFT's relaxation (6 atoms): 8 s on 4 vCPUs (AMD EPYC).", "VASP, rev-vdW-DF2 relaxation (6 atoms, 192 k-points, 3 steps): 3.3 min on 16 vCPUs (AMD EPYC).", "VASP, rev-vdW-DF2 single point with band energies (6 atoms, 8×8×8 k-mesh, bands at 106 k-points): 2.6 min on 16 vCPUs (Intel Xeon).", "Together these used 9.8 vCPU-hours."]}}